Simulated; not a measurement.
{"formula": "Zr4AlC2", "space_group": "Cmcm", "property": "orbital make-up of the electronic states", "method": {"name": "r²SCAN, with Löwdin's projections of the states", "program": "our DFT code", "known_error": "In our tests on 61 crystals, our DFT code and VASP agreed within 0.05 eV on a centre and 1 point on a share nine times in ten, but another choice of orbitals often changes a share by 10 to 60% of itself, and typically moves a centre by 0.1 eV, or by 0.3 for an early metal's d and 0.7 for a metal's p."}, "notes": ["Our DFT code projects the states on free atoms' orbitals, made orthogonal by Löwdin's method, and our own script averages over energy, so counts and shares are approximate.", "A shell's centre is the mean energy of the middle 80% of its filled states, over all its element's atoms, and its marks are the means around their 10% and 90% points. Its count includes its share of the bonds, so a formally empty shell has one too.", "Energies are from the Fermi level, and states are counted down to −17 eV. A shell may have gaps between its marks, so its centre is a mean and needn't be a level. Weight in a distant band can pull a mark far out, and the centre too.", "Densities of states are of both spins, and are converged to about 5%, except beside narrow peaks and in dips. Those at the Fermi level are averaged over about 0.1 eV, so beside a steep edge they take in its tail.", "The rest of the states lies in shells that aren't named, such as most elements' outer s, or in no orbital, as between the atoms. Most metals' empty p shells aren't projected on, so their neighbours' counts and shares take in part of that weight."], "structure": {"cell": {"a": 3.425, "b": 11.425, "c": 11.982}, "sites": [["Zr", "4a", 0, 0, 0], ["Zr", "4c", 0, 0.4199, 0.25], ["Zr", "8f", 0, 0.261, 0.6051], ["Al", "4c", 0, 0.1098, 0.25], ["C", "8f", 0, 0.3637, 0.0598]], "relaxed_in": "r²SCAN", "starting_structure": "a calculated one from the Alexandria database"}, "values": {"filled_shells": {"Zr 4d": {"electrons_per_atom": 2.9, "centre_eV": -2.13, "lower_mark_eV": null, "upper_mark_eV": -0.4}, "Al 3p": {"electrons_per_atom": 2.4, "centre_eV": -1.8, "lower_mark_eV": -4.3, "upper_mark_eV": -0.8}, "C 2p": {"electrons_per_atom": 3.3, "centre_eV": -2.79, "lower_mark_eV": -4.1, "upper_mark_eV": -1.7}}, "states_at_the_fermi_level_per_eV_per_atom": 0.45, "mean_states_per_eV_per_atom_in_ranges_from_the_fermi_level": {"−1.5 to 0 eV": 0.65, "−0.3 to 0 eV": 0.58, "0 to 0.3 eV": 0.43, "0 to 1.5 eV": 0.41}, "shares_at_the_fermi_level_percent": {"Zr 4d": 80, "C 2p": 7, "Al 3p": 6, "the rest": 7}, "states_at_the_fermi_level_per_eV_per_atom_of_its_element": {"Zr 4d": 0.63, "Al 3p": 0.2, "C 2p": 0.11}}, "ground_state": {"method": "r²SCAN", "program": "our DFT code", "energy_above_hull_meV_per_atom": 62, "magnetic_order": "none"}, "notes_on_the_results": {"notes": ["Part of Zr 4d lies far down, among the s bands, which pull its lower mark down to −6.3 eV, so that isn't given as a value.", "Within 1.5 eV of the Fermi level the density of states, per eV and atom and averaged over about 0.1 eV, is highest (0.96) at −1.40 eV. It stays above half of that from −1.98 to −0.53 eV, which reaches beyond those 1.5 eV. Within 1.5 eV of the Fermi level it is lowest (0.29) at +0.65 eV."]}, "run_times": {"this_property": ["Our DFT code, r²SCAN single point with density of states (14 atoms, 363 k-points, 2,400-point k-mesh for the density of states): 42 s on 16 vCPUs (AMD EPYC)."]}}